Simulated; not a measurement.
{"formula": "Ca3Au8Sn3", "space_group": "C2/m", "property": "Mössbauer parameters", "of": {"nucleus": "197Au"}, "method": {"name": "r²SCAN", "program": "dft", "known_error": "Those of linear gold(I) were 11 to 38% too small, and those of square-planar gold(III) up to 1.9 mm/s off, most of all where the measured one is near zero."}, "notes": ["Spin–orbit coupling is left out, which can move the gradients at and beside Au and Sn. In our tests it moved some heavy elements' by next to nothing, and Bi's in Bi₂Se₃ by over half.", "Where the asymmetry is near 1, the signs and Vzz's axis say little.", "The line was fitted to shifts from −1.47 to +2.45 mm/s, so one outside that range may be further off."], "caution": "Some of these results are doubtful; see the notes after them.", "values": {"sites": {"Au1": {"isomer_shift_mm_per_s": null, "quadrupole_splitting_mm_per_s": 2.3, "Vzz_1e21_V_per_m2": 20.3, "asymmetry": 0.65, "Vzz_axis": "at 73° to its shortest bond (to Au)"}, "Au2": {"isomer_shift_mm_per_s": null, "quadrupole_splitting_mm_per_s": -0.99, "Vzz_1e21_V_per_m2": -8.21, "asymmetry": 0.92, "Vzz_axis": "along b"}, "Au3": {"isomer_shift_mm_per_s": null, "quadrupole_splitting_mm_per_s": 1.93, "Vzz_1e21_V_per_m2": 17.6, "asymmetry": 0.47, "Vzz_axis": "at 74° to its shortest bond (to Sn)"}, "Au4": {"isomer_shift_mm_per_s": null, "quadrupole_splitting_mm_per_s": 1.39, "Vzz_1e21_V_per_m2": 12.7, "asymmetry": 0.46, "Vzz_axis": "at 50° to its shortest bond (to Sn)"}}}, "structure": {"cell": {"a": 16.738, "b": 4.661, "c": 9.642, "beta": 124.63}, "sites": [["Ca", "2a", 0, 0, 0], ["Ca", "4i", 0.2989, 0, 0.27], ["Au", "4i", 0.1295, 0, 0.8546], ["Au", "4i", 0.1349, 0, 0.4188], ["Au", "4i", 0.3423, 0, 0.9714], ["Au", "4i", 0.4981, 0, 0.681], ["Sn", "2c", 0, 0, 0.5], ["Sn", "4i", 0.3304, 0, 0.6854]], "relaxed_in": "r²SCAN", "starting_structure": "a calculated one from the Alexandria database"}, "ground_state": {"method": "r²SCAN", "program": "dft", "energy_above_hull_meV_per_atom": 13, "magnetic_order": "none"}, "notes_on_the_results": {"notes": ["The parameters are for atoms at rest. Velocities are for the γ ray of 77.3 keV. The splitting has the sign of eQVzz, for the ground level's tabulated quadrupole moment Q of +547 mb (Stone, IAEA, INDC(NDS)-0833, 2021). A site's number counts its element's sites in the structure's order.", "At Au1 the isomer shift comes out as +3.38 mm/s.", "At Au2 the isomer shift comes out as +3.14 mm/s.", "At Au2, a coarser mesh of k-points changes the quadrupole splitting by 0.06 mm/s.", "At Au3 the isomer shift comes out as +3.33 mm/s.", "At Au4 the isomer shift comes out as +1.50 mm/s.", "By Löwdin's projections in the DFT code, Au1's d orbitals hold 9.73 electrons, and dxy + dx²−y² − (dxz + dyz)/2 − dz² is −0.03, with z along the axis of Vzz; Au3's d orbitals hold 9.70 electrons, and dxy + dx²−y² − (dxz + dyz)/2 − dz² is −0.04, with z along the axis of Vzz; Au4's d orbitals hold 9.71 electrons, and dxy + dx²−y² − (dxz + dyz)/2 − dz² is −0.01, with z along the axis of Vzz. These counts move charge from anions to cations, so they compare only between sites with like neighbours, and to about 0.03 electron. A positive imbalance makes Vzz more positive, but uneven p orbitals, which aren't counted, often outweigh it.", "The isomer shift is against a source in Pt, from the density at the nucleus by a straight line that is fitted to the measured shifts of 12 sites. It misses those by nearly a fifth of their range, so the shift isn't given as a value.", "The remaining notes are on the crystal's structure and ground state.", "Another structure of this formula, one built by analogy with a form of Sr₃Au₈Sn₃, in space group Pnnm, lies 7 meV per atom below the crystal."]}, "run_times": {"this_property": ["r²SCAN single point with electric field gradients (14 atoms, 675 k-points): 1.8 min on 16 vCPUs (Intel Xeon).", "r²SCAN single point with electric field gradients on a coarser k-mesh as a check (14 atoms, 288 k-points): 3.6 min on 4 vCPUs (Intel Xeon).", "r²SCAN single point (14 atoms, 288 k-points): 32 s on 16 vCPUs (AMD EPYC).", "Together these used 51 vCPU-minutes."]}}